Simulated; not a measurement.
{"formula": "AgHgSI", "space_group": "Pmma", "property": "spin–orbit splittings at the band edges", "method": {"name": "r²SCAN with spin–orbit coupling", "program": "dft", "known_error": "In our tests on 11 semiconductors with no atom heavier than tellurium, r²SCAN's split-off energies were typically 5% under the measured ones (in Carrier and Wei, arXiv:cond-mat/0403409), while its gaps are usually too narrow, and its spin splittings have had only one test against measurement (Sakano et al., arXiv:1205.3005)."}, "notes": ["The bands, and so the gap, were made self-consistent with spin–orbit coupling, with no atom moved.", "The crystal has an inversion, which with time reversal keeps every level twofold, so no band's spins are split.", "Coordinates of k are in the reciprocal axes of the conventional cell.", "The remaining notes are on the crystal's structure and ground state.", "r²SCAN+rVV10 puts Cu's and Ag's filled d levels too high, so such a compound's gap is typically 0.6 to 1.1 eV too narrow, and can close."], "values": {"r²SCAN_gap_without_the_coupling_eV": 1.7, "r²SCAN_gap_with_the_coupling_eV": 1.66, "valence_top_at": "near k = (0.38, 0.12, 0)", "conduction_bottom_at": "Γ", "valence_spin_splitting_meV": 0, "valence_spin_splitting_coefficient_α_eV_Å": 0, "conduction_spin_splitting_meV": 0, "conduction_spin_splitting_coefficient_α_eV_Å": 0}, "structure": {"cell": {"a": 9.77, "b": 4.659, "c": 10.083}, "sites": [["Ag", "4i", 0.0841, 0, 0.2859], ["Hg", "2b", 0, 0.5, 0], ["Hg", "2f", 0.25, 0.5, 0.7357], ["S", "4j", 0.006, 0.5, 0.7617], ["I", "2e", 0.25, 0, 0.0219], ["I", "2e", 0.25, 0, 0.5149]], "relaxed_in": "r²SCAN+rVV10", "starting_structure": "a measured one from the Crystallography Open Database"}, "ground_state": {"method": "r²SCAN+rVV10", "program": "dft", "energy_above_hull_meV_per_atom": 0, "magnetic_order": "none"}, "notes_on_the_results": {"notes": ["Without the coupling, neither edge is a threefold level that lies clear of the other bands, so no split-off energy is given."]}, "run_times": {"this_property": ["r²SCAN single point, 2 runs (16 atoms): 16 s (24 k-points) and 30 s (84 k-points) on 4 vCPUs (AMD EPYC).", "r²SCAN single point with band energies (16 atoms, 24 k-points, bands at 59 k-points): 16 s on 16 vCPUs (AMD EPYC).", "r²SCAN single point with band energies, 2 runs (16 atoms, 24 k-points): 26 s (bands at 10 k-points) and 41 s (bands at 25 k-points) on 4 vCPUs (AMD EPYC).", "r²SCAN+SOC single point with band energies (16 atoms, 24 k-points, with a search for the band edges over many further k-points): 32 s on 16 vCPUs (AMD EPYC).", "Together these used 20 vCPU-minutes."]}}